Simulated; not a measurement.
{"formula": "Cs2Ag2TiS4", "space_group": "P4_2/mcm", "property": "the gap and the moments in a hybrid functional", "method": {"name": "a hybrid functional, starting from the crystal as relaxed in r²SCAN+rVV10", "program": "dft", "settings": {"hybrid": "r2SCANh"}, "run_in": "r²SCANh", "as_run": ["The DFT code calculated the crystal as relaxed in r²SCAN+rVV10, with no atom moved, in r²SCANh, which has 10% exact exchange at every range, with the rest of exchange and correlation from r²SCAN."], "in_general": "Bands and any moments are made self-consistent in the hybrid from the ground state's magnetic order, with atoms held and without spin–orbit coupling. The less a crystal screens, the more exact exchange it needs. In our tests against 125 nonmagnetic solids' measured gaps, HSE06 was mostly nearer where PBE0 gave under 5 eV, which averaged 0.5 too wide. PBE0 was nearer above. Beyond 6.5 eV both fell short. The DFT code gives the levels and the moments, and our own scripts find the band edges among them."}, "notes": ["The DFT code calculated the crystal as relaxed in r²SCAN+rVV10, with no atom moved, in r²SCANh, which has 10% exact exchange at every range, with the rest of exchange and correlation from r²SCAN."], "structure": {"cell": {"a": 6.005, "c": 13.597}, "sites": [["Cs", "4i", 0.2714, 0.2714, 0], ["Ag", "4e", 0, 0.5, 0.25], ["Ti", "2b", 0, 0, 0.25], ["S", "8o", 0.2158, 0.2158, 0.3513]], "relaxed_in": "r²SCAN+rVV10", "starting_structure": "a measured one from the Crystallography Open Database"}, "values": {"band_gap_by_r²SCANh_in_eV": 2.34}, "notes_on_the_results": {"notes": ["Band gap (r²SCANh): 2.34 eV, indirect, from M to Γ. The least direct gap is 2.75 eV, at M. r²SCAN+rVV10's own gap is 1.75 eV, and its least direct gap is 2.08 eV."]}, "run_times": {"this_calculation": ["r²SCANh single point with band energies (18 atoms, 18 k-points, bands at 4 k-points): 2.1 min on 16 vCPUs (Intel Xeon)."]}}